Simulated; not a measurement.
{"series": "SiHF2*, on the clean faces of conductors", "what_changes": "the face", "about": "These values are gathered from the members' own records, and the series may have further members that aren't given here. A pair of members is compared in the methods that have both. The methods disagree on it if two put it in opposite orders, each by more than any stated margin, and it's otherwise too close to tell if one is within that margin. Signs are counted likewise. A percentage is null where the mean size is within the margin. Agreement between methods doesn't show that they're right.", "quantities": [{"quantity": "the energy of 2 HF(g) + SiH4(g) → SiHF2* + 2.5 H2(g), in eV", "methods_and_checks": ["Plane-wave PAW DFT. rev-vdW-DF2 made the structures and vibrations, from starts that learned potentials proposed, and r²SCAN+rVV10, optB88-vdW and RPBE are single points on those structures. optB88-vdW is close kin to rev-vdW-DF2, so their agreement shows little, and RPBE has no dispersion, so it binds large fragments too weakly. A star marks what is adsorbed. Each fragment is alone in its cell on a clean face, where a film that grows is crowded and rough. Energies are electronic, with no zero-point energy unless they say so. Against 9 binding energies of H, O and small molecules on Ru, Rh and Ir, derived from measurements, the mean absolute error was 0.33 eV (29% of the mean size) in rev-vdW-DF2, 0.49 (43%) in r²SCAN+rVV10, 0.33 (29%) in optB88-vdW and 0.29 (25%) in RPBE. In rev-vdW-DF2, all of them were too strong. RPBE's error is mostly that of NH₃ and two alkanes, which it binds too weakly or not at all. In rev-vdW-DF2, 7 differences between them of over 0.2 eV (0.61 on average) were 25% off, and 100% had the right sign. So rev-vdW-DF2 missed our pass mark (0.2 eV and 25%, with differences under 50% off and 85% right in sign). Trends between faces are barely tested. No measured case had a halogen, a precursor or a large ligand, or was on Mo or a compound."], "members": [{"member": "C49-TiSi₂(021)", "rev-vdW-DF2": -3.19, "r²SCAN+rVV10": -3.41, "optB88-vdW": -3.26, "RPBE": -2.4}, {"member": "C54-TiSi₂(111)", "rev-vdW-DF2": -2.9, "r²SCAN+rVV10": -3.04, "optB88-vdW": -3.0, "RPBE": -2.18}, {"member": "C54-TiSi₂(131)", "rev-vdW-DF2": -3.97, "r²SCAN+rVV10": -4.28, "optB88-vdW": -4.01, "RPBE": -3.12}, {"member": "CoSi(100)", "rev-vdW-DF2": -3.66, "r²SCAN+rVV10": -4.11, "optB88-vdW": -3.62, "RPBE": -2.8}, {"member": "CoSi₂(110)", "rev-vdW-DF2": -3.35, "r²SCAN+rVV10": -3.73, "optB88-vdW": -3.4, "RPBE": -2.63}, {"member": "CoSi₂(111)", "rev-vdW-DF2": -3.32, "r²SCAN+rVV10": -3.61, "optB88-vdW": -3.39, "RPBE": -2.6}, {"member": "CsCl-type RuSi(110)", "rev-vdW-DF2": -3.82, "r²SCAN+rVV10": -4.11, "optB88-vdW": -3.82, "RPBE": -3.02}, {"member": "HfSi(210)", "rev-vdW-DF2": -3.31, "r²SCAN+rVV10": -3.47, "optB88-vdW": -3.43, "RPBE": -2.46}, {"member": "Ir(100)", "rev-vdW-DF2": -3.84, "r²SCAN+rVV10": -4.21, "optB88-vdW": -3.97, "RPBE": -3.08}, {"member": "Ir(111)", "rev-vdW-DF2": -3.74, "r²SCAN+rVV10": -4.1, "optB88-vdW": -3.87, "RPBE": -2.97}, {"member": "Ir(211)", "rev-vdW-DF2": -3.87, "r²SCAN+rVV10": -4.25, "optB88-vdW": -4.0, "RPBE": -3.12}, {"member": "IrSi(011)", "rev-vdW-DF2": -3.99, "r²SCAN+rVV10": -4.42, "optB88-vdW": -3.97, "RPBE": -3.19}, {"member": "MnP-type RhSi(011)", "rev-vdW-DF2": -3.65, "r²SCAN+rVV10": -3.94, "optB88-vdW": -3.69, "RPBE": -2.82}, {"member": "Mo(110)", "rev-vdW-DF2": -4.09, "r²SCAN+rVV10": -4.44, "optB88-vdW": -4.13, "RPBE": -3.3}, {"member": "Mo(111)", "rev-vdW-DF2": -4.55, "r²SCAN+rVV10": -5.07, "optB88-vdW": -4.51, "RPBE": -3.64}, {"member": "Mo(321)", "rev-vdW-DF2": -4.56, "r²SCAN+rVV10": -5.0, "optB88-vdW": -4.54, "RPBE": -3.66}, {"member": "Mo₃Si(110)", "rev-vdW-DF2": -3.48, "r²SCAN+rVV10": -3.66, "optB88-vdW": -3.52, "RPBE": -2.76}, {"member": "Mo₅Si₃(110)", "rev-vdW-DF2": -3.81, "r²SCAN+rVV10": -4.05, "optB88-vdW": -3.88, "RPBE": -3.04}, {"member": "NbSi₂(10-12)", "rev-vdW-DF2": -3.18, "r²SCAN+rVV10": -3.32, "optB88-vdW": -3.18, "RPBE": -2.34}, {"member": "NiSi(010)", "rev-vdW-DF2": -3.32, "r²SCAN+rVV10": -3.64, "optB88-vdW": -3.37, "RPBE": -2.56}, {"member": "NiSi(111)", "rev-vdW-DF2": -3.28, "r²SCAN+rVV10": -3.52, "optB88-vdW": -3.42, "RPBE": -2.66}, {"member": "NiSi₂(111)", "rev-vdW-DF2": -3.03, "r²SCAN+rVV10": -3.27, "optB88-vdW": -3.19, "RPBE": -2.42}, {"member": "PtSi(011)", "rev-vdW-DF2": -3.29, "r²SCAN+rVV10": -3.58, "optB88-vdW": -3.43, "RPBE": -2.72}, {"member": "Rh(100)", "rev-vdW-DF2": -3.61, "r²SCAN+rVV10": -3.98, "optB88-vdW": -3.73, "RPBE": -2.82}, {"member": "Rh(111)", "rev-vdW-DF2": -3.56, "r²SCAN+rVV10": -3.91, "optB88-vdW": -3.69, "RPBE": -2.78}, {"member": "Rh(211)", "note": "In DFT 2 of its 5 starts didn't stay whole, and the lowest of those became SiF2* + H*, so this minimum may be a high and short-lived one, whose energy is no guide to how strongly the face binds it.", "rev-vdW-DF2": -3.61, "r²SCAN+rVV10": -3.97, "optB88-vdW": -3.75, "RPBE": -2.8}, {"member": "Ru(0001)", "rev-vdW-DF2": -4.4, "r²SCAN+rVV10": -4.85, "optB88-vdW": -4.4, "RPBE": -3.57}, {"member": "TaSi₂(10-12)", "rev-vdW-DF2": -3.14, "r²SCAN+rVV10": -3.33, "optB88-vdW": -3.15, "RPBE": -2.31}, {"member": "Ti₅Si₃(0001)", "note": "It has no spin in r²SCAN+rVV10, which would make the slab a stronger magnet. Its energy includes rev-vdW-DF2's change with spin less the clean slab's, of -0.02 eV. It had the program's warning on its electronic state: unconfirmed state.", "rev-vdW-DF2": -4.34, "r²SCAN+rVV10": -4.58, "optB88-vdW": -4.38, "RPBE": -3.41}, {"member": "W(110)", "rev-vdW-DF2": -4.18, "r²SCAN+rVV10": -4.64, "optB88-vdW": -4.17, "RPBE": -3.39}, {"member": "ZrSi₂(021)", "rev-vdW-DF2": -3.37, "r²SCAN+rVV10": -3.61, "optB88-vdW": -3.45, "RPBE": -2.62}, {"member": "hexagonal MoSi₂(10-11)", "note": "It moves an atom of the slab by 0.97 Å, so it doesn't simply lie on the face as that was cut. It has a pose 0.25 eV lower in rev-vdW-DF2 that counts as broken, though its Si–H distance is only 2.18 Å, so its energy depends on where a bond is taken to end. In DFT 1 of its 5 starts didn't stay whole, and the lowest of those became SiF2* + H*, so this minimum may be a high and short-lived one, whose energy is no guide to how strongly the face binds it.", "rev-vdW-DF2": -3.05, "r²SCAN+rVV10": -3.31, "optB88-vdW": -3.06, "RPBE": -2.09}, {"member": "tetragonal MoSi₂(110)", "rev-vdW-DF2": -3.47, "r²SCAN+rVV10": -3.67, "optB88-vdW": -3.51, "RPBE": -2.68}, {"member": "tetragonal MoSi₂(112)", "note": "In DFT 1 of its 5 starts didn't stay whole, and the lowest of those became SiHF* + F*, so this minimum may be a high and short-lived one, whose energy is no guide to how strongly the face binds it.", "rev-vdW-DF2": -3.22, "r²SCAN+rVV10": -3.42, "optB88-vdW": -3.37, "RPBE": -2.68}, {"member": "tetragonal WSi₂(112)", "rev-vdW-DF2": -3.26, "r²SCAN+rVV10": -3.47, "optB88-vdW": -3.4, "RPBE": -2.72}, {"member": "δ-Ni₂Si(100)", "rev-vdW-DF2": -3.92, "r²SCAN+rVV10": -4.3, "optB88-vdW": -3.93, "RPBE": -3.19}], "agreement": {"margin": 0.05, "all methods but RPBE": {"on_each_member's_sign": {"agree": 36, "disagree": 0}, "on_each_pair's_order": {"agree": 544, "disagree": 11, "too_close_to_tell": 75}}, "all methods": {"on_each_member's_sign": {"agree": 36, "disagree": 0}, "on_each_pair's_order": {"agree": 530, "disagree": 28, "too_close_to_tell": 72}}, "r²SCAN+rVV10 against rev-vdW-DF2": {"on_each_member's_sign": {"agree": 36, "disagree": 0}, "on_each_pair's_order": {"agree": 566, "disagree": 4, "too_close_to_tell": 60}, "mean_difference": -0.304, "mean_absolute_difference_as_percent_of_the_mean_size": 8.4, "mean_absolute_difference_in_changes_between_members_as_percent_of_their_mean_size": 23.1}, "optB88-vdW against rev-vdW-DF2": {"on_each_member's_sign": {"agree": 36, "disagree": 0}, "on_each_pair's_order": {"agree": 558, "disagree": 1, "too_close_to_tell": 71}, "mean_difference": -0.0628, "mean_absolute_difference_as_percent_of_the_mean_size": 1.9, "mean_absolute_difference_in_changes_between_members_as_percent_of_their_mean_size": 14.1}, "RPBE against rev-vdW-DF2": {"on_each_member's_sign": {"agree": 36, "disagree": 0}, "on_each_pair's_order": {"agree": 549, "disagree": 13, "too_close_to_tell": 68}, "mean_difference": 0.772, "mean_absolute_difference_as_percent_of_the_mean_size": 21.3, "mean_absolute_difference_in_changes_between_members_as_percent_of_their_mean_size": 21.7}}}]}